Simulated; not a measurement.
{"formula": "K6MnS4", "space_group": "P6_3mc", "property": "effective masses", "method": {"name": "r²SCAN+rVV10 without spin–orbit coupling or phonons, as the bare bands' conductivity masses, averaged over each edge's carriers at 300 K", "program": "The DFT code and BoltzTraP2 26.3.1", "known_error": "We have no test on magnets or on bands as narrow as its holes', whose masses depend strongly on the functional, and whose real carriers often hop as small polarons."}, "notes": ["A carrier's mass is the harmonic mean over directions.", "The distance to the next band is the least at one k-point, among the states within 0.1 eV of the edge.", "The moments are held in their order, which a real crystal may have lost at 300 K. Another order, even of nearly the same energy, can halve or double a heavy mass.", "The remaining notes are on the crystal's structure and ground state.", "Without a U, the gap in r²SCAN+rVV10 of a compound with moments on an open d shell can be several times too narrow.", "r²SCAN+rVV10 can choose the wrong magnetic order, or give one to a crystal that really has none."], "structure": {"cell": {"a": 9.815, "c": 7.583}, "sites": [["K", "6c", 0.1467, 0.8533, 0], ["K", "6c", 0.4717, 0.5283, 0.3199], ["Mn", "2b", "1/3", "2/3", 0.704], ["S", "2b", "1/3", "2/3", 0.0272], ["S", "6c", 0.196, 0.804, 0.6048]], "relaxed_in": "r²SCAN+rVV10", "starting_structure": "a measured one from the Crystallography Open Database"}, "values": {"electron_mass_mₑ": 0.52, "electron_masses_by_direction_mₑ": {"in the ab plane": 0.5, "along c": 0.56}, "electron_density_of_states_mass_mₑ": 0.49, "effective_density_of_conduction_states_at_300_K_per_cm3": 8.7e+18, "conduction_bottom_at": "Γ", "distance_to_the_next_conduction_band_of_its_spin_eV": 1.05, "hole_mass_mₑ": 9.3, "hole_masses_by_direction_mₑ": {"in the ab plane": 26, "along c": 4.1}, "hole_density_of_states_mass_mₑ": 11, "effective_density_of_valence_states_at_300_K_per_cm3": 8.7e+20, "valence_top_at": "K", "distance_to_the_next_valence_band_of_its_spin_eV": 0.0}, "ground_state": {"method": "r²SCAN+rVV10", "program": "dft", "energy_above_hull_meV_per_atom": 0, "magnetic_order": "antiferromagnetic"}, "run_times": {"this_property": ["r²SCAN+rVV10 single point with band energies, 5 runs (22 atoms, 80 k-points, spin-polarised): from 38 s (bands at 24 k-points) to 3.3 min (bands at 320 k-points) on 16 vCPUs (AMD EPYC), summing to 9.2 min.", "BoltzTraP2, band interpolation and Boltzmann transport (22 atoms, 8 bands, 149 irreducible k-points): 4 s on 4 vCPUs (AMD EPYC).", "Together these used 2.5 vCPU-hours."]}}